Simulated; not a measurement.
{"formula": "La3Pd6Ag2", "space_group": "Im-3m", "property": "plasma frequency and Fermi velocity", "method": {"name": "r²SCAN", "program": "The DFT code and BoltzTraP2 26.3.1", "known_error": "In our tests on 28 metals, its plasma frequencies missed the measured ones by 13% in the median and were mostly too high, most of all in the magnets Fe and FeSn, at 1.7 and 2.6 times the measured."}, "notes": ["BoltzTraP2 interpolated the bands from 56 irreducible k-points. The sums over the Fermi surface are at 300 K, without spin–orbit coupling. The plasma frequency is Drude's, unscreened. All electrons are taken to have one mean free path λ, which isn't calculated. Correlations that make electrons heavier are left out."], "structure": {"cell": {"a": 9.789}, "sites": [["La", "12e", 0.3028, 0, 0], ["Pd", "24h", 0, 0.3447, 0.3447], ["Ag", "8c", 0.25, 0.25, 0.25]], "relaxed_in": "r²SCAN", "starting_structure": "a calculated one from the Alexandria database"}, "values": {"plasma_frequency_eV": 1.66, "rms_fermi_velocity_1e5_m_per_s": 3.51, "resistivity_times_mean_free_path_1e-16_ohm_m2": 68.7}, "ground_state": {"method": "r²SCAN", "program": "dft", "energy_above_hull_meV_per_atom": 32, "magnetic_order": "none"}, "notes_on_the_results": {"notes": ["On their own k-mesh, these sums have 0.18 states per eV and atom at the Fermi level."]}, "run_times": {"this_property": ["r²SCAN single point with band energies, 5 runs (22 atoms, 5×5×5 k-mesh): from 12 s (bands at 56 k-points) to 2.2 min (bands at 320 k-points) on 16 vCPUs, summing to 5.0 min.", "BoltzTraP2, band interpolation and Boltzmann transport, 3 runs (22 atoms): from 2 s (5 bands, 16 irreducible k-points) to 2 s (6 bands, 56 irreducible k-points) on 4 vCPUs (AMD EPYC), summing to 6 s.", "Together these used 81 vCPU-minutes."]}}